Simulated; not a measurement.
{"formula": "CrMn4Al3", "space_group": "P4/mmm", "property": "relaxed structure and formation energy", "method": {"name": "r²SCAN", "program": "dft", "known_error": "On magnetic metals in our tests, it missed measured formation enthalpies by 0.08 eV per atom and volumes by 2% on average. Its competing phases and elements may have used any of our builds. Put on one zero, their energies agreed within 0.13 meV per atom in nine of ten, but about one magnetic run in fifty ended in another state."}, "notes": ["A learned potential took the relaxation's first steps, and DFT finished it. No distortion of lower symmetry was looked for, except any that an order of spins or orbitals brings, so the crystal may be unstable against one.", "The hull is built from a list of measured and predicted phases of these elements, in the same method. Most of those were relaxed by a learned potential and then loosely by DFT, which in a few left the potential's cell as it was.", "In our tests the cohesive energies of 22 transition metals missed by 0.4 eV per atom on average, and a compound carries its elements' errors in proportion.", "The states at the Fermi level are averaged over about 0.1 eV.", "A label such as Mn1 counts that element's sites, in the structure's order.", "The formation energy is relative to antiferromagnetic bcc Cr, antiferromagnetic δ-Mn (lower in r²SCAN than its usual form) and fcc Al.", "Our list of phases has no other structure of this formula, so none was compared.", "r²SCAN puts the magnetic metals Cr, Fe and Co too low in energy beside many of their compounds, so one that has been made can seem unstable, most of all where that element is among its competing phases. In our tests, the formation energies of CoSb, Co₂P, Zr₂Co, HfCo₂, FeGe, FeSi and Cr₃Si lay about 0.1 to 0.2 eV per atom above measured ones, but those of Pt's alloys with Cr or Fe (CrPt₃, FePt, FePt₃ and Fe₃Pt) lay about as far below.", "r²SCAN can give a metal moments that are too large, or that the real one lacks, and can choose the wrong order.", "r²SCAN's large moments on Mn made several metals' volumes over 5% too large in our tests."], "values": {"formation_energy_eV_per_atom": -0.211, "energy_above_hull_meV_per_atom": 40, "cohesive_energy_eV_per_atom": 3.61, "band_gap_eV": 0.0, "states_at_fermi_level_per_eV_per_atom": 0.54, "unenhanced_sommerfeld_coefficient_mJ_per_K2_per_mol_of_atoms": 1.28, "density_g_per_cm3": 5.32, "volume_Å3_per_atom": 13.75, "magnetic_order": "antiferromagnetic", "kind_of_order_is_decided_in_this_method": true, "net_moment_μB_per_formula_unit": 0.0, "dimensions_of_bonding": 3, "is_polar": false, "nearest_neighbours_Å": {"Cr–Mn": 2.59, "Mn–Al": 2.64}, "neighbours": {"Cr": "8 Mn at 2.59 Å and 4 Cr at 2.82 Å [cuboctahedron]", "Mn1": "4 Cr at 2.59 Å, 4 Al at 2.64 Å and 4 Mn at 2.82 Å [cuboctahedron]", "Mn2": "8 Al (4 at 2.66 and 4 at 2.67 Å) and 4 Mn at 2.82 Å [cuboctahedron]", "Al1": "8 Mn at 2.66 Å and 4 Al at 2.82 Å [cuboctahedron]", "Al2": "8 Mn (4 at 2.64 and 4 at 2.67 Å) and 4 Al at 2.82 Å [cuboctahedron]"}, "shortest_distances_of_other_pairs_Å": {"Cr–Al": 3.39}, "lowest_mixture_of_other_formulas": [{"formula": "MnAl", "space_group": "P4/mmm", "share_of_atoms": 0.5, "formation_energy_eV_per_atom": -0.324, "structure_is_from": "the Materials Project"}, {"formula": "Mn2CrAl", "space_group": "Fm-3m", "share_of_atoms": 0.5, "formation_energy_eV_per_atom": -0.176, "structure_is_from": "the Materials Project"}], "energy_above_that_mixture_meV_per_atom": 40}, "structure": {"cell": {"a": 2.817, "c": 13.87}, "sites": [["Cr", "1a", 0, 0, 0], ["Mn", "2h", 0.5, 0.5, 0.1197], ["Mn", "2h", 0.5, 0.5, 0.3728], ["Al", "1b", 0, 0, 0.5], ["Al", "2g", 0, 0, 0.2441]], "relaxed_in": "r²SCAN", "before_relaxation": {"source": "a calculated one from the Alexandria database", "space_group": "P4/mmm", "cell": {"a": 2.836, "c": 12.296}, "sites": [["Cr", "1a", 0, 0, 0], ["Mn", "2h", 0.5, 0.5, 0.11], ["Mn", "2h", 0.5, 0.5, 0.3666], ["Al", "1b", 0, 0, 0.5], ["Al", "2g", 0, 0, 0.2345]]}}, "run_times": {"relaxation_and_ground_state": ["The learned potential PET-OMat, first guess at the structure, which DFT may not use (8 atoms): 12 s on 4 vCPUs (AMD EPYC).", "r²SCAN single point, 3 runs (8 atoms, spin-polarised): from 44 s (512 k-points, light settings) to 2.2 min (484 k-points, light settings) on 4 vCPUs (AMD EPYC), summing to 4.3 min.", "r²SCAN relaxation, 7 runs (spin-polarised): from 8 s (8 atoms, 392 k-points, 4 steps) to 21 s (16 atoms, 196 k-points, 7 steps) on 16 vCPUs (AMD EPYC), summing to 1.8 min.", "r²SCAN single point, 24 runs (spin-polarised): from 11 s (8 atoms, 400 k-points, light settings) to 38 s (8 atoms, 784 k-points) on 4 vCPUs (AMD EPYC), summing to 8.2 min.", "r²SCAN single point, 14 runs (16 atoms, spin-polarised): from 5 s (196 k-points, light settings) to 16 s (256 k-points, light settings) on 16 vCPUs (AMD EPYC), summing to 2.4 min.", "r²SCAN single point with band energies (16 atoms, 392 k-points, bands at 147 k-points, spin-polarised): 34 s on 16 vCPUs (AMD EPYC).", "Together these used 2.1 vCPU-hours."]}}